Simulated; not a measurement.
{"formula": "Cr2Mn4Ga3N3", "space_group": "C2/c", "property": "relaxed structure and formation energy", "method": {"name": "r²SCAN", "program": "dft", "known_error": "On magnetic metals in our tests, it missed measured formation enthalpies by 0.08 eV per atom and volumes by 2% on average. Its competing phases and elements may have used any of our builds. Put on one zero, their energies agreed within 0.13 meV per atom in nine of ten, but about one magnetic run in fifty ended in another state."}, "notes": ["A learned potential took the relaxation's first steps, and DFT finished it. No distortion of lower symmetry was looked for, except any that an order of spins or orbitals brings, so the crystal may be unstable against one.", "The hull is built from a list of measured and predicted phases of these elements, in the same method. Most of those were relaxed by a learned potential and then loosely by DFT, which in a few left the potential's cell as it was.", "In our tests the cohesive energies of 22 transition metals missed by 0.4 eV per atom on average, and a compound carries its elements' errors in proportion.", "The states at the Fermi level are averaged over about 0.1 eV.", "A label such as Mn1 counts that element's sites, in the structure's order.", "Our list of phases has no other structure of this formula, so none was compared.", "r²SCAN can give a metal moments that are too large, or that the real one lacks, and can choose the wrong order.", "r²SCAN's large moments on Mn made several metals' volumes over 5% too large in our tests."], "values": {"formation_energy_eV_per_atom": -0.456, "energy_above_hull_meV_per_atom": 60, "cohesive_energy_eV_per_atom": 4.02, "band_gap_eV": 0.0, "states_at_fermi_level_per_eV_per_atom": 0.29, "unenhanced_sommerfeld_coefficient_mJ_per_K2_per_mol_of_atoms": 0.67, "density_g_per_cm3": 6.62, "volume_Å3_per_atom": 12.02, "magnetic_order": "antiferromagnetic", "kind_of_order_is_decided_in_this_method": true, "net_moment_μB_per_formula_unit": 0.0, "dimensions_of_bonding": 3, "is_polar": false, "nearest_neighbours_Å": {"Cr–N": 2.02, "Mn–N": 2.05, "Mn–Ga": 2.66}, "neighbours": {"Cr": "3 N (1 at 2.02, 1 at 2.03 and 1 at 2.04 Å), 3 Ga at 2.69 Å, 8 Mn at 2.87 to 2.96 Å and 1 Cr at 2.88 Å", "Mn1 and Mn2": "3 N at 2.05 to 2.08 Å, 3 Ga at 2.66 to 2.67 Å, 5 Mn at 2.85 to 2.96 Å and 4 Cr at 2.87 to 2.96 Å", "Ga1 and Ga2": "4 Mn at 2.66 to 2.67 Å, 2 Cr at 2.69 Å and 6 Ga at 2.90 to 2.99 Å [anticuboctahedron]", "N1": "2 Cr at 2.04 Å and 4 Mn (2 at 2.05 and 2 at 2.06 Å) [NCr₂Mn₄ octahedron]", "N2": "2 Cr at 2.02 and 2.03 Å and 4 Mn at 2.05 to 2.08 Å [NCr₂Mn₄ octahedron, angles 87 to 93°]"}, "lowest_mixture_of_other_formulas": [{"formula": "MnGa", "space_group": "P4/mmm", "share_of_atoms": 0.467, "formation_energy_eV_per_atom": -0.236, "structure_is_from": "the Materials Project"}, {"formula": "CrN", "space_group": "Fm-3m", "share_of_atoms": 0.333, "formation_energy_eV_per_atom": -0.862, "structure_is_from": "the Materials Project"}, {"formula": "Mn3N2", "space_group": "I4/mmm", "share_of_atoms": 0.167, "formation_energy_eV_per_atom": -0.585, "structure_is_from": "the Materials Project"}, {"formula": "GaN", "space_group": "P6_3mc", "share_of_atoms": 0.033, "formation_energy_eV_per_atom": -0.653, "structure_is_from": "the Materials Project"}], "energy_above_that_mixture_meV_per_atom": 60}, "structure": {"cell": {"a": 8.773, "b": 5.099, "c": 13.223, "beta": 102.75}, "sites": [["Cr", "8f", 0.0544, 0.0844, 0.9101], ["Mn", "8f", 0.1132, 0.4192, 0.0894], ["Mn", "8f", 0.2189, 0.4149, 0.4104], ["Ga", "4e", 0, 0.5779, 0.25], ["Ga", "8f", 0.1694, 0.0861, 0.2496], ["N", "4c", 0.25, 0.25, 0], ["N", "8f", 0.0805, 0.2411, 0.5001]], "relaxed_in": "r²SCAN", "before_relaxation": {"source": "a calculated one from the Open Quantum Materials Database", "space_group": "C2/c", "cell": {"a": 8.653, "b": 5, "c": 12.695, "beta": 103.32}, "sites": [["Cr", "8f", 0.0564, 0.0822, 0.9231], ["Mn", "8f", 0.1131, 0.4131, 0.0888], ["Mn", "8f", 0.2217, 0.4182, 0.4112], ["Ga", "4e", 0, 0.5928, 0.25], ["Ga", "8f", 0.1614, 0.0773, 0.2506], ["N", "4c", 0.25, 0.25, 0], ["N", "8f", 0.0847, 0.2539, 0.5001]]}}, "notes_on_the_results": {"notes": ["Through its 3 N, Cr shares edges with 1 Cr and 2 Mn, and corners with 1 Cr (Cr–N–Cr 180°) and 8 Mn. Through its 3 N, each Mn shares edges with 1 Cr and 2 Mn, and corners with 4 Cr and 5 Mn (Mn–N–Mn 90 to 180°). That count leaves out Ga.", "The formation energy is relative to antiferromagnetic bcc Cr, antiferromagnetic δ-Mn (lower in r²SCAN than its usual form), α-Ga and N₂ molecules."]}, "run_times": {"relaxation_and_ground_state": ["The learned potential PET-OMat, first guess at the structure, which DFT may not use (24 atoms): 6 s on 4 vCPUs (AMD EPYC).", "r²SCAN single point, 2 runs (24 atoms, 36 k-points, spin-polarised): 46 to 48 s each on 4 vCPUs (Intel Xeon).", "r²SCAN single point, 88 runs: from 17 s (24 atoms, 160 k-points, light settings) to 2.4 min (24 atoms, 160 k-points, spin-polarised, light settings) on 16 vCPUs (Intel Xeon), summing to 89 min.", "r²SCAN relaxation, 5 runs (spin-polarised): from 72 s (24 atoms, 160 k-points, 7 steps) to 2.8 min (48 atoms, 80 k-points, 8 steps) on 16 vCPUs (Intel Xeon), summing to 9.8 min.", "r²SCAN single point with band energies (24 atoms, 300 k-points, bands at 219 k-points, spin-polarised): 3.5 min on 16 vCPUs (Intel Xeon).", "Together these used 27 vCPU-hours."]}}